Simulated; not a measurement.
{"formula": "C10H8ClN", "space_group": "Pca2_1", "property": "electric field gradients and quadrupole couplings", "method": {"name": "r²SCAN+rVV10", "program": "dft", "known_error": "In our tests on 74 crystals, 83 quadrupole couplings of various elements lay typically 10% from the measured ones, and within 25% four times in five, though small ones can be far off."}, "notes": ["The gradients are for atoms at rest. Vzz is the tensor's principal value of largest size. A coupling is the size of eQVzz/h, for the isotope's tabulated quadrupole moment Q (Stone, IAEA, INDC(NDS)-0833, 2021). A site's number counts its element's sites in the structure's order.", "Our tests had no ²H, and no ¹⁴N in a molecule. Where water or a CH₃, NH₃ or NH₄ group turns, a measured coupling is an average, and can be far smaller.", "The remaining notes are on the crystal's structure and ground state.", "In a crystal of molecules, the gap in r²SCAN+rVV10 was typically 35 to 45% narrower than by G₀W₀ in our tests."], "caution": "Some of these results are doubtful; see the notes after them.", "values": {"sites": {"C1": {"Vzz_1e21_V_per_m2": 2.65, "asymmetry": 0.13}, "C2": {"Vzz_1e21_V_per_m2": 2.88, "asymmetry": 0.22}, "C3": {"Vzz_1e21_V_per_m2": 0.67, "asymmetry": 0.97}, "C4": {"Vzz_1e21_V_per_m2": -3.44, "asymmetry": 0.82}, "C5": {"Vzz_1e21_V_per_m2": 3.03, "asymmetry": 0.23}, "C6": {"Vzz_1e21_V_per_m2": 2.66, "asymmetry": 0.29}, "C7": {"Vzz_1e21_V_per_m2": 3.38, "asymmetry": 0.33}, "C8": {"Vzz_1e21_V_per_m2": 2.11, "asymmetry": 0.56}, "C9": {"Vzz_1e21_V_per_m2": 2.72, "asymmetry": 0.2}, "C10": {"Vzz_1e21_V_per_m2": 3.85, "asymmetry": 0.19}, "H1": {"Vzz_1e21_V_per_m2": 2.93, "asymmetry": 0.06, "isotope": "2H", "quadrupole_coupling_size_MHz": 0.203, "highest_NQR_line_MHz": 0.155}, "H2": {"Vzz_1e21_V_per_m2": 2.87, "asymmetry": 0.06, "isotope": "2H", "quadrupole_coupling_size_MHz": 0.198, "highest_NQR_line_MHz": 0.152}, "H3": {"Vzz_1e21_V_per_m2": 2.76, "asymmetry": 0.04, "isotope": "2H", "quadrupole_coupling_size_MHz": 0.191, "highest_NQR_line_MHz": 0.145}, "H4": {"Vzz_1e21_V_per_m2": 2.77, "asymmetry": 0.04, "isotope": "2H", "quadrupole_coupling_size_MHz": 0.192, "highest_NQR_line_MHz": 0.146}, "H5": {"Vzz_1e21_V_per_m2": 2.83, "asymmetry": 0.07, "isotope": "2H", "quadrupole_coupling_size_MHz": 0.196, "highest_NQR_line_MHz": 0.15}, "H6": {"Vzz_1e21_V_per_m2": 2.85, "asymmetry": 0.03, "isotope": "2H", "quadrupole_coupling_size_MHz": 0.197, "highest_NQR_line_MHz": 0.149}, "H7": {"Vzz_1e21_V_per_m2": 2.79, "asymmetry": 0.07, "isotope": "2H", "quadrupole_coupling_size_MHz": 0.193, "highest_NQR_line_MHz": 0.148}, "H8": {"Vzz_1e21_V_per_m2": 2.75, "asymmetry": 0.04, "isotope": "2H", "quadrupole_coupling_size_MHz": 0.19, "highest_NQR_line_MHz": 0.144}, "N": {"Vzz_1e21_V_per_m2": -9.2, "asymmetry": 0.15, "isotope": "14N", "quadrupole_coupling_size_MHz": 4.55, "highest_NQR_line_MHz": 3.58}, "Cl": {"Vzz_1e21_V_per_m2": 35.2, "asymmetry": 0.15, "Vzz_axis": "towards a neighbouring C", "isotope": "35Cl", "quadrupole_coupling_size_MHz": 69.6, "highest_NQR_line_MHz": 34.9}}}, "structure": {"cell": {"a": 12.311, "b": 5.017, "c": 13.023}, "sites": [["C", "4a", 0.0687, 0.1472, 0], ["C", "4a", 0.0712, 0.0946, 0.1059], ["C", "4a", 0.1048, 0.3203, 0.3618], ["C", "4a", 0.1339, 0.0065, 0.9339], ["C", "4a", 0.1402, 0.9045, 0.1448], ["C", "4a", 0.1584, 0.4211, 0.5448], ["C", "4a", 0.1695, 0.4751, 0.4384], ["C", "4a", 0.2049, 0.8044, 0.9698], ["C", "4a", 0.208, 0.759, 0.078], ["C", "4a", 0.2188, 0.5628, 0.614], ["H", "4a", 0.0148, 0.2984, 0.97], ["H", "4a", 0.018, 0.2072, 0.1561], ["H", "4a", 0.0192, 0.3797, 0.3629], ["H", "4a", 0.1072, 0.1073, 0.3789], ["H", "4a", 0.102, 0.2677, 0.5697], ["H", "4a", 0.1366, 0.3545, 0.2851], ["H", "4a", 0.1448, 0.8635, 0.2265], ["H", "4a", 0.2124, 0.5292, 0.6961], ["N", "4a", 0.2343, 0.6628, 0.4024], ["Cl", "4a", 0.1274, 0.0732, 0.8035]], "relaxed_in": "r²SCAN+rVV10", "starting_structure": "a measured one from the Crystallography Open Database"}, "ground_state": {"method": "r²SCAN+rVV10", "program": "dft", "energy_above_hull_meV_per_atom": 237, "magnetic_order": "none"}, "notes_on_the_results": {"notes": ["By Löwdin's projections, Cl's p orbital along the axis of Vzz holds 1.28 electrons, and the two across it 1.93 each on average. These counts move charge from anions to cations, so they compare only between sites with like neighbours, and to about 0.03 electron. In our tests such counts followed large changes of a gradient, but not always those of about 10%.", "Where the asymmetry is near 1, Vzz's sign and axis say little.", "The remaining notes are on the crystal's structure and ground state.", "Its volume ends 5% smaller than in the measured structure from which it began. The calculation leaves out thermal and zero-point expansion."]}, "run_times": {"this_property": ["r²SCAN+rVV10 single point with electric field gradients (80 atoms, 60 k-points): 25 s on 16 vCPUs (AMD EPYC).", "r²SCAN+rVV10 single point (80 atoms, 60 k-points): 43 s on 16 vCPUs (AMD EPYC).", "Together these used 18 vCPU-minutes."]}}